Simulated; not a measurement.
{"formula": "Na2ScSbS4", "space_group": "Imma", "property": "Mössbauer parameters", "of": {"nucleus": "121Sb"}, "method": {"name": "r²SCAN", "program": "dft", "known_error": "In our tests its isomer shifts missed 16 measured ones by 0.5 mm/s on average, and its quadrupole couplings missed 83 measured ones of various elements, three of them Sb's, by 10% in the median."}, "notes": ["The parameters are for atoms at rest. Velocities are for the γ ray of 37.13 keV. The coupling is eQVzz, for the ground level's tabulated quadrupole moment Q of −543 mb (Stone, IAEA, INDC(NDS)-0833, 2021).", "The isomer shift is against InSb, from the density at the nucleus by a straight line that is fitted to the measured shifts of 16 sites. In our tests that line put InSb itself at +0.47 mm/s, and not at zero. How well it ranks similar crystals hasn't been tested.", "Spin–orbit coupling is left out, which can move the gradients at and beside Sb. In our tests it moved some heavy elements' by next to nothing, and Bi's in Bi₂Se₃ by over half.", "The remaining notes are on the crystal's structure and ground state.", "The gap in r²SCAN is typically 20 to 30% too narrow, by our tests."], "structure": {"cell": {"a": 7.754, "b": 7.909, "c": 11.111}, "sites": [["Na", "4a", 0, 0, 0], ["Na", "4c", 0.25, 0.25, 0.25], ["Sc", "4d", 0.25, 0.25, 0.75], ["Sb", "4b", 0, 0, 0.5], ["S", "8h", 0, 0.0246, 0.7449], ["S", "8i", 0.2437, 0.25, 0.5146]], "relaxed_in": "r²SCAN", "starting_structure": "a calculated one from the Alexandria database"}, "values": {"sites": {"Sb": {"isomer_shift_mm_per_s": -8.85, "quadrupole_coupling_mm_per_s": 0.93, "Vzz_1e21_V_per_m2": -2.13, "asymmetry": 0.21, "Vzz_axis": "at 43° to its shortest bond (to S)"}}}, "ground_state": {"method": "r²SCAN", "program": "dft", "energy_above_hull_meV_per_atom": 38, "magnetic_order": "none"}, "notes_on_the_results": {"notes": ["By Löwdin's projections, Sb's valence shell holds 1.93 s and 2.23 p electrons, of which the p orbital along the axis of Vzz holds 0.76 electrons, and the two across it 0.73 each on average. These counts move charge from anions to cations, so they compare only between sites with like neighbours, and to about 0.03 electron. In our tests an imbalance of under 0.2 electron followed the gradient poorly. In a few test crystals an s electron was worth about −19 mm/s of shift, and a p electron +1."]}, "run_times": {"this_property": ["r²SCAN single point with electric field gradients (16 atoms, 5×5×5 k-mesh): 20 s on 4 vCPUs (Intel Xeon).", "r²SCAN single point (16 atoms, 5×5×5 k-mesh): 30 s on 4 vCPUs (Intel Xeon).", "Together these used 3.3 vCPU-minutes."]}}